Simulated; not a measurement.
{"formula": "Se2S", "space_group": "C2", "property": "Bader charges", "method": {"name": "r²SCAN+rVV10, with Bader's analysis of the density", "program": "our DFT code", "known_error": "In our tests on over 100 crystals, our DFT code's and VASP's mean charges of an element differed by 0.01 e in the median, and by about 0.3 e at most, in perchlorates, where our DFT code's match a calculation with all the electrons."}, "notes": ["A Bader charge is not an oxidation state: in a salt it's usually smaller, and in an alloy it also counts how the atoms share the space.", "Our own script averages the atoms' charges, and gives any maximum of the density on a bond between two like atoms of a non-metal or metalloid to those atoms.", "The remaining notes are on the crystal's structure and ground state.", "The gap in r²SCAN+rVV10 is typically 20 to 30% too narrow, by our tests."], "structure": {"cell": {"a": 7.288, "b": 4.448, "c": 4.824, "beta": 90.69}, "sites": [["Se", "4c", 0.1148, 0, 0.3256], ["S", "2a", 0, 0.6933, 0]], "relaxed_in": "r²SCAN+rVV10", "starting_structure": "a calculated one from the Alexandria database"}, "values": {"mean_charges_e": {"Se": 0.13, "S": -0.26}, "mean_basin_volumes_Å3": {"Se": 26.8, "S": 24.7}}, "ground_state": {"method": "r²SCAN+rVV10", "program": "our DFT code", "energy_above_hull_meV_per_atom": 35, "magnetic_order": "none"}, "run_times": {"this_property": ["Our DFT code, r²SCAN+rVV10 single point with Bader charges (3 atoms, 486 k-points): 11 s on 4 vCPUs (AMD EPYC)."]}}